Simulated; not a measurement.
{"formula": "K2PbRh2O6", "space_group": "C2/m", "property": "relaxed structure and formation energy", "method": {"name": "r²SCAN", "program": "dft", "known_error": "On oxides and halides in our tests, it missed measured formation enthalpies by 0.07 eV per atom and volumes by 1% on average. Its competing phases and elements may have used any of our builds. Put on one zero, their energies agreed within 0.13 meV per atom in nine of ten, but about one magnetic run in fifty ended in another state."}, "notes": ["A learned potential took the relaxation's first steps, and DFT finished it. No distortion of lower symmetry was looked for, except any that an order of spins or orbitals brings, so the crystal may be unstable against one.", "The values with spin–orbit coupling rest on a further run, with no atom moved. All the others leave it out. In our tests on four compounds of Pb, formation energies lay 0.12 eV per atom below measured enthalpies on average without the coupling, and 0.03 below with it.", "The hull is built from a list of measured and predicted phases of these elements, in the same method. Most of those were relaxed by a learned potential and then loosely by DFT, which in a few left the potential's cell as it was.", "In our tests the cohesive energies of 22 transition metals missed by 0.4 eV per atom on average, and a compound carries its elements' errors in proportion.", "Without spin–orbit coupling, which lowers free atoms of Tl, Pb, Bi and Po, the cohesive energy is too high.", "A label such as O1 counts that element's sites, in the structure's order.", "The formation energy is relative to bcc K, fcc Pb, fcc Rh and O₂ molecules.", "Our list of phases has no other structure of this formula, so none was compared.", "In our tests on compounds of Rh, Ir, Pd, Pt or Au with oxygen or a halogen, the gap in r²SCAN was typically 30 to 50% narrower than HSE06's, which may itself be too wide."], "values": {"formation_energy_eV_per_atom": -1.273, "energy_above_hull_meV_per_atom": 0, "cohesive_energy_eV_per_atom": 4.22, "band_gap_eV": 1.39, "gap_is_direct": false, "least_direct_gap_eV": 1.69, "density_g_per_cm3": 6.03, "volume_Å3_per_atom": 14.7, "magnetic_order": "none", "formation_energy_with_spin_orbit_eV_per_atom": -1.252, "band_gap_with_spin_orbit_eV": 1.36, "least_direct_gap_with_spin_orbit_eV": 1.68, "dimensions_of_bonding": 3, "is_polar": false, "nearest_neighbours_Å": {"Rh–O": 2.06, "Pb–O": 2.23, "K–O": 2.62}, "neighbours": {"K": "6 O (2 at 2.62, 2 at 2.75 and 2 at 2.79 Å)", "Pb": "6 O (2 at 2.23 and 4 at 2.24 Å) [PbO₆ octahedron, angles 78 to 102°]", "Rh": "6 O (2 at 2.06 and 4 at 2.07 Å) [RhO₆ octahedron, angles 78 to 98°]", "O1": "2 Rh at 2.07 Å, 1 Pb at 2.23 Å and 2 K at 2.75 Å", "O2": "2 Rh at 2.06 and 2.07 Å, 1 Pb at 2.24 Å and 2 K at 2.62 and 2.79 Å"}, "shortest_distances_of_other_pairs_Å": {"K–K": 3.18, "Pb–Rh": 3.19, "Rh–Rh": 3.19, "K–Rh": 3.52, "K–Pb": 3.58}, "lowest_mixture_of_other_formulas": [{"formula": "K2Rh3O6", "space_group": "C2/m", "share_of_atoms": 0.571, "formation_energy_eV_per_atom": -1.238, "structure_is_from": "Alexandria"}, {"formula": "KPbO2", "space_group": "P-1", "share_of_atoms": 0.208, "formation_energy_eV_per_atom": -1.368, "structure_is_from": "the Materials Project"}, {"formula": "Pb2Rh2O7", "space_group": "Fd-3m", "share_of_atoms": 0.143, "formation_energy_eV_per_atom": -1.11, "structure_is_by_analogy": true}, {"formula": "K2PbO3", "space_group": "P6_3/mcm", "share_of_atoms": 0.078, "formation_energy_eV_per_atom": -1.402, "structure_is_from": "the Materials Project"}], "energy_above_that_mixture_meV_per_atom": -13}, "structure": {"cell": {"a": 5.504, "b": 9.68, "c": 6.372, "beta": 107.77}, "sites": [["K", "4g", 0, 0.1678, 0], ["Pb", "2c", 0, 0, 0.5], ["Rh", "4h", 0, 0.3337, 0.5], ["O", "4i", 0.2964, 0, 0.3275], ["O", "8j", 0.235, 0.1791, 0.67]], "relaxed_in": "r²SCAN", "before_relaxation": {"source": "a guess, made by putting other elements into another crystal's structure, and relaxing or resizing it with learned potentials", "space_group": "C2/m", "cell": {"a": 5.497, "b": 9.66, "c": 6.374, "beta": 107.58}, "sites": [["K", "4g", 0, 0.1671, 0], ["Pb", "2c", 0, 0, 0.5], ["Rh", "4h", 0, 0.334, 0.5], ["O", "4i", 0.296, 0, 0.3273], ["O", "8j", 0.2345, 0.1793, 0.67]]}}, "notes_on_the_results": {"notes": ["Through its 6 O, Pb shares edges with 6 Rh. Through its 6 O, Rh shares edges with 3 Pb and 3 Rh. That count leaves out K.", "The relaxed crystal is itself among the listed phases, one built by analogy with a form of K₂Rh₂SnO₆.", "No moments survive from a start with parallel spins.", "The band gap is indirect, from the zone-boundary point k = (0, 1, 0) to Γ. The least direct gap lies at a point near k = (0.07, 0.11, −0.02). Here k is in the reciprocal axes of the conventional cell."]}, "run_times": {"relaxation_and_ground_state": ["The learned potential PET-MAD, first guess at the structure, which DFT may not use (11 atoms): 14 s on 4 vCPUs (AMD EPYC).", "r²SCAN single point, 3 runs (11 atoms): from 7 s (36 k-points) to 30 s (240 k-points) on 4 vCPUs (Intel Xeon), summing to 50 s.", "r²SCAN relaxation (11 atoms, 4×4×4 k-mesh, 5 steps): 18 s on 4 vCPUs (Intel Xeon).", "r²SCAN single point with band energies, 4 runs (11 atoms, 4×4×4 k-mesh): from 13 s (bands at 15 k-points) to 17 s (bands at 110 k-points) on 4 vCPUs (Intel Xeon), summing to 62 s.", "r²SCAN+SOC single point with band energies (11 atoms, 36 k-points, bands at 13 k-points): 6 s on 16 vCPUs (AMD EPYC).", "Together these used 11 vCPU-minutes."]}}